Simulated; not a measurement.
{"formula": "TiRuGe", "space_group": "Ima2", "property": "Seebeck coefficient against doping and temperature", "of": {"carriers": "electrons"}, "method": {"name": "Boltzmann equation at a constant relaxation time, on HSE06's bands with spin–orbit coupling, as our own script fitted them to its levels and r²SCAN's", "program": "The DFT code and BoltzTraP2 26.3.1", "known_error": "In our tests on five undoped semimetals at 300 K, it had the wrong sign in two, and missed the measured coefficients by 8 to 79 μV/K, while it gave another, Fe₂VAl, a false gap of about 1 eV. In later tests with the DFT code on ScAs and WSi₂, whose bands overlap by over 1 eV, it had the right signs, and missed their small coefficients by up to 7 μV/K. Our only test on a doped crystal whose bands overlap by over 0.1 eV in r²SCAN was Cu₃SbSe₄, which is really a semiconductor, and there it missed measured coefficients by up to 370 μV/K."}, "notes": ["BoltzTraP2 interpolated the bands from 713 k-points that symmetry leaves distinct, and misses further points near the edges by about 3 meV.", "Each mass is that of one parabolic band with as many electrons and the same conductivity or Seebeck coefficient. Those are of the electrons alone, and count the undoped crystal's own among them.", "The values without an axis are for grains of all orientations side by side.", "While one sign of carrier conducts, the coefficient depends on how the relaxation time changes with energy, and not on its length. The second set of values has scattering in proportion to the density of states, which in doped crystals missed measurements by more, nearly always falling short, and sometimes had the wrong sign. Among undoped semimetals it had the measured sign in CoSi, NbP, NbAs, TaAs and ScAs, but on r²SCAN's bands not in Fe₂VAl.", "Doping only moves the Fermi level in the static crystal's bands, which is crude at 10²¹ per cm³. Phonon drag and polarons are left out, and whether the crystal can be so doped or so heated isn't calculated."], "caution": "Some of these results are doubtful; see the notes after them.", "values": {"net_doping_per_cm3": [1e+18, 1e+19, 1e+20, 1e+21], "seebeck_coefficient_microvolt_per_K": {"300 K": [5, 5, 5, 1], "600 K": [4, 4, 4, -5], "900 K": [-3, -3, -4, -12]}, "seebeck_coefficient_with_scattering_by_density_of_states_microvolt_per_K": {"300 K": [2, 2, 2, 6], "600 K": [4, 4, 4, 0], "900 K": [-5, -5, -5, -7]}, "seebeck_coefficient_by_axis_microvolt_per_K": {"a": {"300 K": [2, 2, 2, -5], "600 K": [-4, -4, -5, -17], "900 K": [-16, -16, -17, -26]}, "b": {"300 K": [1, 1, 1, -1], "600 K": [-1, -1, -1, -2], "900 K": [-4, -4, -4, -7]}, "c": {"300 K": [20, 20, 20, 29], "600 K": [38, 38, 39, 44], "900 K": [43, 43, 43, 43]}}, "conductivity_over_relaxation_time_1e18_per_ohm_m_s": {"300 K": [62, 62, 62, 59], "600 K": [63, 63, 63, 62], "900 K": [65, 65, 65, 66]}, "conductivity_over_relaxation_time_by_axis_1e18_per_ohm_m_s": {"a": {"300 K": [120, 120, 120, 120], "600 K": [120, 120, 120, 130], "900 K": [130, 130, 130, 130]}, "b": {"300 K": [32, 32, 32, 32], "600 K": [32, 32, 32, 33], "900 K": [33, 33, 33, 33]}, "c": {"300 K": [35, 35, 35, 28], "600 K": [35, 35, 35, 29], "900 K": [36, 35, 35, 30]}}, "undoped_seebeck_coefficient_microvolt_per_K": {"300 K": 5, "600 K": 4, "900 K": -3}, "undoped_seebeck_coefficient_with_scattering_by_density_of_states_microvolt_per_K": {"300 K": 2, "600 K": 4, "900 K": -5}, "undoped_seebeck_coefficient_by_axis_microvolt_per_K": {"a": {"300 K": 2, "600 K": -4, "900 K": -16}, "b": {"300 K": 1, "600 K": -1, "900 K": -4}, "c": {"300 K": 20, "600 K": 38, "900 K": 43}}, "undoped_conductivity_over_relaxation_time_1e18_per_ohm_m_s": {"300 K": 62, "600 K": 63, "900 K": 65}, "undoped_conductivity_over_relaxation_time_by_axis_1e18_per_ohm_m_s": {"a": {"300 K": 120, "600 K": 120, "900 K": 130}, "b": {"300 K": 32, "600 K": 32, "900 K": 33}, "c": {"300 K": 35, "600 K": 35, "900 K": 36}}, "undoped_carriers_of_each_sign_per_cm3": {"300 K": 9.4e+20, "600 K": 1e+21, "900 K": 1.2e+21}, "fermi_level_above_the_conduction_band_bottom_eV": {"300 K": [0.35, 0.35, 0.35, 0.42], "600 K": [0.35, 0.35, 0.36, 0.42], "900 K": [0.35, 0.35, 0.36, 0.42]}, "conductivity_mass_in_electron_masses": {"300 K": [0.76, 0.76, 0.77, 0.89], "600 K": [0.81, 0.81, 0.83, 0.94], "900 K": [0.9, 0.9, 0.91, 1.0]}, "seebeck_mass_in_electron_masses": {"300 K": [0.79, 0.8, 0.81, 1.1], "600 K": [0.92, 0.92, 0.93, 1.1], "900 K": [1.0, 1.0, 1.0, 1.1]}, "highest_power_factor_over_relaxation_time_1e10_W_per_m_K2_s": {"600 K": 0.15, "900 K": 0.96}, "doping_at_that_power_factor_per_cm3": {"600 K": 1e+21, "900 K": 1e+21}, "seebeck_coefficient_at_that_power_factor_microvolt_per_K": {"600 K": -5, "900 K": -12}, "overlap_of_these_bands_eV": 0.55}, "structure": {"cell": {"a": 7.189, "b": 11.316, "c": 6.558}, "sites": [["Ti", "4b", 0.25, 0.0015, 0], ["Ti", "4b", 0.25, 0.2275, 0.3481], ["Ti", "4b", 0.25, 0.6942, 0.8838], ["Ru", "4a", 0, 0, 0.3311], ["Ru", "8c", 0.04, 0.6259, 0.208], ["Ge", "4b", 0.25, 0.0363, 0.5901], ["Ge", "8c", 0.0059, 0.6673, 0.5802]], "relaxed_in": "r²SCAN", "starting_structure": "a calculated one from the Materials Project"}, "ground_state": {"method": "r²SCAN", "program": "dft", "energy_above_hull_meV_per_atom": 7, "magnetic_order": "none"}, "notes_on_the_results": {"notes": ["The bands are r²SCAN's, corrected by a fit to HSE06's own levels at 48 k-points. Near the edges the fit misses a point that is left out of it by about 13 meV, on average.", "The bands have an overlap of 0.55 eV, against an overlap of 0.46 eV in r²SCAN with spin–orbit coupling. A narrow gap or an overlap can change much with the method, and these results with it. HSE06 was made self-consistent on a thin k-mesh, which can widen a narrow gap by about 0.05 eV.", "Within 0.3 eV of their bottom, the conduction bands have minima at a point near k = (0, 0.76, 0.15) (4 valleys). Here k is in the reciprocal axes of the conventional cell. Valleys with a barrier of under 15 meV between them count as one.", "If the real crystal has a gap, even HSE06 may leave it too narrow or closed, since the structure was relaxed without one, which can move the bonds that set it.", "The undoped crystal's own electrons and holes change the coefficient by 10 μV/K or more up to 10²¹ per cm³ at 300 K, up to 10²¹ at 600 K and up to 10²¹ at 900 K, and the second set's often at heavier doping and lower temperature too. Those values, of which some even have their sign reversed, hang on the overlap, and on giving electrons and holes the same relaxation time.", "The undoped values hang on the overlap, and the coefficient above all on the assumption that electrons and holes have the same relaxation time.", "The highest power factor is sought among the dopings of 10¹⁷ to 10²¹ per cm³ that give the coefficient the carriers' own sign, and leave the Fermi level within 0.5 eV of the overlap. At 600 and 900 K it is still rising at one of those limits. At 300 K there is no such doping. At 600 and 900 K its coefficient is under 100 μV/K in size, so the carriers' own conduction of heat would leave a poor thermoelectric.", "The remaining notes are on the crystal's structure and ground state.", "Learned potentials relaxed some other structures of this formula and put them higher, and DFT didn't calculate them, so one may still be lower."]}, "run_times": {"this_property": ["r²SCAN+SOC single point with band energies, 19 runs (18 atoms, 240 k-points): from 79 s (bands at 6 k-points) to 2.2 min (bands at 52 k-points) on 16 vCPUs (AMD EPYC), summing to 34 min.", "Gaussian-process model of a hybrid's correction to the bands, 4 runs: 6 to 15 s each on 4 vCPUs (Intel Xeon), summing to 39 s.", "HSE06+SOC single point with band energies, 7 runs (18 atoms, 16 k-points, bands at 6 k-points, light settings): 2.0 to 2.7 min each on 32 vCPUs (AMD EPYC), summing to 17 min.", "BoltzTraP2, band interpolation and Boltzmann transport (18 atoms, 34 bands, 713 irreducible k-points): 28 s on 4 vCPUs (Intel Xeon).", "BoltzTraP2, band interpolation and search for valleys (18 atoms, 34 bands, 713 irreducible k-points): 17 s on 4 vCPUs (Intel Xeon).", "Together these used 18 vCPU-hours."]}}